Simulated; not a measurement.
{"formula": "C2H7N5O4", "space_group": "P2_1/c", "property": "band gap", "method": {"name": "HSE06, without phonons or spin–orbit coupling, but for the values that name the coupling", "program": "dft", "known_error": ""}, "notes": ["Coordinates of k are in the reciprocal axes of the conventional cell."], "values": {"band_gap_eV": 3.54, "gap_type": "indirect", "valence_top_at": "Γ", "conduction_bottom_at": "zone-boundary point k = (0.5, 0, −0.5)", "least_direct_gap_eV": 3.62, "least_direct_gap_at": "zone-boundary point k = (0, 0, 0.5)", "band_gap_with_spin_orbit_eV": 3.54}, "structure": {"cell": {"a": 3.397, "b": 17.121, "c": 10.598, "beta": 91.15}, "sites": [["C", "4e", 0.0202, 0.196, 0.0187], ["C", "4e", 0.3423, 0.0028, 0.6501], ["H", "4e", 0.0667, 0.5842, 0.5374], ["H", "4e", 0.1522, 0.199, 0.6023], ["H", "4e", 0.1988, 0.7155, 0.0881], ["H", "4e", 0.1858, 0.0949, 0.1073], ["H", "4e", 0.2571, 0.6903, 0.6518], ["H", "4e", 0.1875, 0.0337, 0.5759], ["H", "4e", 0.2724, 0.2191, 0.1897], ["O", "4e", 0.2062, 0.6066, 0.0451], ["O", "4e", 0.3222, 0.5176, 0.6607], ["O", "4e", 0.4356, 0.1188, 0.7393], ["O", "4e", 0.4753, 0.1185, 0.2752], ["N", "4e", 0.0581, 0.1192, 0.0295], ["N", "4e", 0.1307, 0.7267, 0.587], ["N", "4e", 0.1353, 0.2426, 0.1135], ["N", "4e", 0.3632, 0.5766, 0.1428], ["N", "4e", 0.5074, 0.5463, 0.7524]], "relaxed_in": "r²SCAN+rVV10", "starting_structure": "a measured one from the Crystallography Open Database"}, "ground_state": {"method": "r²SCAN+rVV10", "program": "dft", "energy_above_hull_meV_per_atom": 412, "band_gap_eV": 2.7, "magnetic_order": "none"}, "notes_on_the_results": {"notes": ["Spin–orbit coupling doesn't change the gap in r²SCAN on this structure, and so is taken not to change HSE06's."]}, "run_times": {"this_property": ["HSE06 single point with band energies (72 atoms, 28 k-points, bands at 8 k-points): 73 s on 32 vCPUs (Intel Xeon).", "r²SCAN single point, 2 runs (72 atoms): 17 s (16 k-points) and 23 s (72 k-points) on 16 vCPUs (Intel Xeon).", "r²SCAN single point with band energies, 2 runs (72 atoms, 16 k-points): 27 s (bands at 35 k-points) and 38 s (bands at 55 k-points) on 16 vCPUs (Intel Xeon).", "r²SCAN+SOC single point with band energies (72 atoms, 16 k-points, with a search for the band edges over many further k-points): 52 s on 16 vCPUs (Intel Xeon).", "Together these used 81 vCPU-minutes.", "Of these, the runs added for a study of the band edges with spin–orbit coupling (methods run: r²SCAN, r²SCAN+SOC) used 42 vCPU-minutes.", "A calculation may also rest on runs that weren't added for it."]}}